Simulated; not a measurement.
{"series": "The dislocations of CdTe, each in its lowest form found", "what_changes": "the dislocation", "about": "These values are gathered from the members' own records, and the series may have further members that aren't given here. A pair of members is compared in the methods that have both. The methods disagree on it if two put it in opposite orders, each by more than any stated margin, and it's otherwise too close to tell if one is within that margin. Signs are counted likewise. A percentage is null where the mean size is within the margin. Agreement between methods doesn't show that they're right.", "quantities": [{"quantity": "the excess energy in that array, in eV for each Å of line", "methods_and_checks": ["Plane-wave PAW DFT, on periodic arrays of dislocations 1 to 4 nm apart. r²SCAN relaxed the structures, and the other methods are single points. This kind of calculation missed its check against measurements. Only 4 of 11 HSE06 level depths were within a factor of 1.5 (median error 61%), and those of partials in CdTe, ZnSe and GaN, which charge each other in these cells, were 680–850% too deep. r²SCAN matched 9 of 11 imaged forms, no better than guessing, missing AlN's edge and GaN's mixed core. Two spacings in CdTe were 1% and 11% too wide. Energies and bond lengths are unchecked."], "members": [{"member": "30° Shockley partial", "r²SCAN": 0.202, "HSE06": 0.206, "dielectric-dependent r²SCAN hybrid": 0.211}, {"member": "90° Shockley partial", "note": "In r²SCAN this cell has little or no gap, so its energy and structure may depend on the few k-points along the line, and a hybrid's gap or moments there can be false. A core is split or spread over 8 Å, so its parts lie nearer to the other dislocation than its middle does, and its energy depends on this cell more than a compact one's. In HSE06 the lowest form's Te core, which has taken electrons from the Cd core, narrows the gap by 1.1 eV, about 840% more than the 0.119 eV from luminescence (Hildebrandt et al., 1997).", "r²SCAN": 0.341, "HSE06": 0.348, "dielectric-dependent r²SCAN hybrid": 0.355}, {"member": "perfect screw dislocation", "r²SCAN": 0.35, "HSE06": 0.371, "dielectric-dependent r²SCAN hybrid": 0.369}, {"member": "Frank partial of interstitial type", "r²SCAN": 0.561, "HSE06": 0.582, "dielectric-dependent r²SCAN hybrid": 0.589}, {"member": "Frank partial of vacancy type", "note": "A core is split or spread over 8 Å, so its parts lie nearer to the other dislocation than its middle does, and its energy depends on this cell more than a compact one's.", "r²SCAN": 0.551, "HSE06": 0.568, "dielectric-dependent r²SCAN hybrid": 0.58}, {"member": "perfect 60° dislocation", "note": "A core is split or spread over 10 Å, so its parts lie nearer to the other dislocation than its middle does, and its energy depends on this cell more than a compact one's. ", "r²SCAN": 0.537, "HSE06": 0.561, "dielectric-dependent r²SCAN hybrid": 0.563}, {"member": "Lomer edge dislocation", "note": "In r²SCAN this cell has little or no gap, so its energy and structure may depend on the few k-points along the line, and a hybrid's gap or moments there can be false. The 6/8 ring is seen by electron microscopy, 7.2 Å across (Sun et al., 2016), but in r²SCAN that start lost its shape, and the same two Cd columns ended 11% farther apart. So whatever happens over about 5 Å from a core may owe more to the cell than to a lone dislocation.", "r²SCAN": 0.686, "HSE06": 0.698, "dielectric-dependent r²SCAN hybrid": 0.716}], "agreement": {"margin": 0.005, "all methods": {"on_each_member's_sign": {"agree": 7, "disagree": 0}, "on_each_pair's_order": {"agree": 21, "disagree": 0}}, "HSE06 against r²SCAN": {"on_each_member's_sign": {"agree": 7, "disagree": 0}, "on_each_pair's_order": {"agree": 21, "disagree": 0}, "mean_difference": 0.0151, "mean_absolute_difference_as_percent_of_the_mean_size": 3.3, "mean_absolute_difference_in_changes_between_members_as_percent_of_their_mean_size": 4.6}, "dielectric-dependent r²SCAN hybrid against r²SCAN": {"on_each_member's_sign": {"agree": 7, "disagree": 0}, "on_each_pair's_order": {"agree": 21, "disagree": 0}, "mean_difference": 0.0221, "mean_absolute_difference_as_percent_of_the_mean_size": 4.8, "mean_absolute_difference_in_changes_between_members_as_percent_of_their_mean_size": 4.9}}}, {"quantity": "how far the array's Kohn–Sham gap lies below the crystal's, in eV", "methods_and_checks": ["Plane-wave PAW DFT, on periodic arrays of dislocations 1 to 4 nm apart. r²SCAN relaxed the structures, and the other methods are single points. This kind of calculation missed its check against measurements. Only 4 of 11 HSE06 level depths were within a factor of 1.5 (median error 61%), and those of partials in CdTe, ZnSe and GaN, which charge each other in these cells, were 680–850% too deep. r²SCAN matched 9 of 11 imaged forms, no better than guessing, missing AlN's edge and GaN's mixed core. Two spacings in CdTe were 1% and 11% too wide. Energies and bond lengths are unchecked."], "members": [{"member": "30° Shockley partial", "r²SCAN": 0.4, "HSE06": 0.44, "dielectric-dependent r²SCAN hybrid": 0.46}, {"member": "90° Shockley partial", "note": "In r²SCAN this cell has little or no gap, so its energy and structure may depend on the few k-points along the line, and a hybrid's gap or moments there can be false. A core is split or spread over 8 Å, so its parts lie nearer to the other dislocation than its middle does, and its energy depends on this cell more than a compact one's. In HSE06 the lowest form's Te core, which has taken electrons from the Cd core, narrows the gap by 1.1 eV, about 840% more than the 0.119 eV from luminescence (Hildebrandt et al., 1997).", "r²SCAN": 1.17, "HSE06": 1.27, "dielectric-dependent r²SCAN hybrid": 1.32}, {"member": "perfect screw dislocation", "r²SCAN": 0.21, "HSE06": 0.23, "dielectric-dependent r²SCAN hybrid": 0.24}, {"member": "Frank partial of interstitial type", "r²SCAN": 0.28, "HSE06": 0.35, "dielectric-dependent r²SCAN hybrid": 0.35}, {"member": "Frank partial of vacancy type", "note": "A core is split or spread over 8 Å, so its parts lie nearer to the other dislocation than its middle does, and its energy depends on this cell more than a compact one's.", "r²SCAN": 0.76, "HSE06": 0.87, "dielectric-dependent r²SCAN hybrid": 0.89}, {"member": "perfect 60° dislocation", "note": "A core is split or spread over 10 Å, so its parts lie nearer to the other dislocation than its middle does, and its energy depends on this cell more than a compact one's. ", "r²SCAN": 0.66, "HSE06": 0.7, "dielectric-dependent r²SCAN hybrid": 0.73}, {"member": "Lomer edge dislocation", "note": "In r²SCAN this cell has little or no gap, so its energy and structure may depend on the few k-points along the line, and a hybrid's gap or moments there can be false. The 6/8 ring is seen by electron microscopy, 7.2 Å across (Sun et al., 2016), but in r²SCAN that start lost its shape, and the same two Cd columns ended 11% farther apart. So whatever happens over about 5 Å from a core may owe more to the cell than to a lone dislocation.", "r²SCAN": 1.08, "HSE06": 1.14, "dielectric-dependent r²SCAN hybrid": 1.19}], "agreement": {"margin": 0.03, "all methods": {"on_each_member's_sign": {"agree": 7, "disagree": 0}, "on_each_pair's_order": {"agree": 21, "disagree": 0}}, "HSE06 against r²SCAN": {"on_each_member's_sign": {"agree": 7, "disagree": 0}, "on_each_pair's_order": {"agree": 21, "disagree": 0}, "mean_difference": 0.0629, "mean_absolute_difference_as_percent_of_the_mean_size": 9.6, "mean_absolute_difference_in_changes_between_members_as_percent_of_their_mean_size": 8.7}, "dielectric-dependent r²SCAN hybrid against r²SCAN": {"on_each_member's_sign": {"agree": 7, "disagree": 0}, "on_each_pair's_order": {"agree": 21, "disagree": 0}, "mean_difference": 0.0886, "mean_absolute_difference_as_percent_of_the_mean_size": 13.6, "mean_absolute_difference_in_changes_between_members_as_percent_of_their_mean_size": 11.2}}}]}